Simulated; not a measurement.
{"formula": "K2NpZr2S6", "space_group": "C2/m", "property": "band gap", "method": {"name": "HSE06, without phonons or spin–orbit coupling", "program": "dft", "known_error": "In our tests HSE06 left no gap in two magnets that are measured to have one of about 1 eV or more."}, "notes": ["The calculation keeps the crystal's symmetry, so it could miss a gap that needs orbitals or charges to order, or atoms to pair.", "The remaining notes are on the crystal's structure and ground state.", "A partly filled 5f shell has several states in r²SCAN, and a calculation can end in one that is up to 0.1 eV per atom above the lowest, with another gap and another ranking of the magnetic orders. In our tests, r²SCAN's volumes for metals with moments on uranium, plutonium or americium ran from 6% too small to 15% too large.", "The ground state's moments on neptunium are the spins alone, without the orbital moments that spin–orbit coupling brings. The real moments on neptunium, and their order, may be quite different, and in many such metals they vanish.", "r²SCAN+rVV10 can give a metal moments that are too large, or that the real one lacks, and can choose the wrong order."], "caution": "The crystal's structure or ground state is in some doubt; see the notes after the results.", "values": {"band_gap_eV": 0.0}, "structure": {"cell": {"a": 6.578, "b": 11.491, "c": 7.753, "beta": 106.01}, "sites": [["K", "4g", 0, 0.1631, 0], ["Np", "2c", 0, 0, 0.5], ["Zr", "4h", 0, 0.3338, 0.5], ["S", "4i", 0.2892, 0, 0.2994], ["S", "8j", 0.2395, 0.176, 0.6986]], "relaxed_in": "r²SCAN+rVV10", "starting_structure": "a calculated one from the Alexandria database"}, "ground_state": {"method": "r²SCAN+rVV10", "program": "dft", "energy_above_hull_meV_per_atom": 30, "band_gap_eV": 0.0, "band_gap_with_spin_orbit_eV": 0.0, "magnetic_order": "antiferromagnetic", "kind_of_order_is_decided_in_this_method": false}, "notes_on_the_results": {"notes": ["The remaining notes are on the crystal's structure and ground state.", "The magnetic order is undecided, since the lowest states are too close to rank with confidence.", "The ground state's Fermi level lies about 0.3 eV above a gap of about 0.6 eV, with 2 electrons between them for every 22 atoms. DFT can miss strong correlation in the 5f bands of neptunium, so the real states at the Fermi level may be quite different."]}, "run_times": {"this_property": ["HSE06 single point with band energies, 2 runs (22 atoms, 24 k-points, bands at 10 k-points, spin-polarised): 16 to 31 min each on 32 vCPUs.", "PBEsol+U single point, 3 runs (22 atoms, 8 k-points, spin-polarised): 26 s to 1.8 min each on 4 vCPUs (AMD EPYC), summing to 2.9 min.", "PBEsol+U search for the lowest filling of the orbitals (22 atoms, 8 k-points, spin-polarised, light settings): 72 s on 4 vCPUs (AMD EPYC).", "Together these used 25 vCPU-hours."]}}